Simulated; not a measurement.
{"formula": "HoTaO4", "space_group": "C2/c", "property": "point defect", "of": {"defect": "N on O's site", "site": ["O", "8f", 0.2442, 0.4687, 0.2133]}, "method": {"name": "HSE06 supercell at one k-point, with the atoms held where r²SCAN left them after a search in PBEsol, and corrected for its size", "program": "VASP 6.6.1, with our DFT code for the band gap and the permittivities, and pydefect 0.10.1 for the correction"}, "notes": ["Only the nearest neighbours are listed, so longer bonds may be left out.", "In such a compound of Ta, HSE06's gap may be too wide as well as too narrow, and the levels' depths err with it.", "The remaining notes are on the crystal's structure and ground state.", "Ho is calculated as trivalent, with its 4f electrons held in the core, so their moment and levels are left out. Its PAW file is pslibrary's, regenerated with an added f projector that was set by agreement with VASP.", "The gap in r²SCAN is usually too narrow, but the 4f levels that are left out, above all Pr's and Tb's, can really lie inside a wide gap, and make the real one narrower still.", "The ground state's values with spin–orbit coupling are our DFT code's without it, plus the changes that VASP finds in r²SCAN, since our DFT code can't add it with our PAW files that hold 4f electrons in the core."], "caution": "Some of these results are doubtful; see the notes after them.", "structure": {"cell": {"a": 6.963, "b": 10.901, "c": 5.048, "beta": 130.83}, "sites": [["Ho", "4e", 0, 0.1312, 0.25], ["Ta", "4e", 0, 0.6026, 0.25], ["O", "8f", 0.1587, 0.2894, 0.6604], ["O", "8f", 0.2442, 0.4687, 0.2133]], "relaxed_in": "r²SCAN", "starting_structure": "a calculated one from the Materials Project"}, "values": {"host_band_gap_eV": 5.72, "stable_charges": null, "transition_levels": [{"charges": "+3/+2", "above_valence_band_eV": 1.17, "below_conduction_band_eV": 4.54}, {"charges": "+2/-1", "above_valence_band_eV": null, "below_conduction_band_eV": null}]}, "ground_state": {"method": "r²SCAN", "program": "our DFT code", "energy_above_hull_meV_per_atom": 0, "magnetic_order_without_4f_moments": "none"}, "notes_on_the_results": {"notes": ["Charges from +3 to −1 were calculated, in a supercell of 60 atoms whose images lie 9.8 Å apart. There, at one mean-value k-point, away from Γ, VASP relaxed 17 defect structures with PBEsol, and then, with r²SCAN, the best at each charge that the defect held. A relaxation stops, often at its first step in the second functional, once it is predicted to gain under 4 meV more in the first or 8 meV in the second, and that gain is counted. One that runs out of steps may have up to 50 meV left. The size correction (after Kumagai and Oba) uses a static permittivity of 13 to 29 by axis. Of two sites it is on the one that is lowest at a charge of −1, by 0.36 eV in PBEsol. Its other charges were started only there, and on another site its levels may differ.", "VASP then ran HSE06 on five of the defect's structures and on the perfect cell, with the atoms held. Those are the states that were stable in r²SCAN or might become so, and the hybrid hasn't tested any other charge. The valence-band top is the perfect cell's highest level, moved by r²SCAN's step from its k-point to the true top, and the gap of 5.7 eV is HSE06's by our DFT code. These values leave out spin–orbit coupling, which narrows the ground state's gap by 0.04 eV. The 4f electrons of Ho are held in the core, so any band edge, level or trapping that they would bring is left out.", "The study in r²SCAN has these doubts. The closed shell at a charge of +1 came out unstable beside a stable open one, from whose structure it wasn't started. So a lower form or spin of it may have been missed, and its energy and levels aren't settled. The hybrid ran only on its structures, so a level beside a charge of +1 isn't settled here either.", "As the Fermi level rises through the gap, the defect's charge seems to go from +3 to +2, then −1. (+3/+2) lies 1.17 eV above the valence-band top and 4.54 eV below the conduction-band bottom. (+2/−1) isn't settled, and came out 1.86 eV above the valence-band top and 3.85 eV below the conduction-band bottom. It takes more than one electron at once (negative U), and there the charge +1 lies 0.18 eV higher and 0 lies 0.04 eV higher.", "Counting from the valence-band top, the study from r²SCAN's energies, in the same gap, has (+3/+2) at 0.95 eV; (+2/0) at 1.75 eV; (0/−1) at 1.88 eV. Not all of that study's levels are settled.", "At a charge of −1, it has 2 Ta at 1.93 to 2.16 Å and 2 Ho at 2.31 to 2.38 Å, where O had 2 Ta at 1.94 to 2.34 Å and 2 Ho at 2.32 to 2.43 Å. At a charge of +2, with one unpaired electron and 66% of the atoms' spin on one N, it has 1 O at 1.40 Å, 1 Ta at 2.09 Å and 1 Ho at 2.38 Å, where O had 2 Ta at 1.94 to 2.34 Å and 2 Ho at 2.32 to 2.43 Å (of which 1 Ho is now 3.36 Å away and 1 Ta is now 3.09 Å away), and lies 1.2 Å off the site. At a charge of +3, it has 2 O at 1.47 Å and 1 Ho at 2.34 Å, where O had 2 Ta at 1.94 to 2.34 Å and 2 Ho at 2.32 to 2.43 Å (of which 1 Ho is now 3.43 Å away and 2 Ta are now 2.18 to 2.91 Å away), and lies 1.1 Å off the site, and one O atom has moved 1.1 Å towards the defect's site.", "Another form of this crystal is 3 meV per atom lower, so this one may be unstable to a distortion that this supercell can't hold."], "on_the_method": {"known_error": "Only two deep acceptors' levels were checked, which were 0.06 and 0.13 eV deeper than measured."}}, "run_times": {"this_property": ["Our DFT code, r²SCAN single point (12 atoms, 75 k-points): 6 s on 4 vCPUs (AMD EPYC 9R45).", "Our DFT code, HSE06 single point with band energies (12 atoms, 45 k-points, bands at 4 k-points): 52 s on 16 vCPUs (Intel Xeon).", "Our DFT code, r²SCAN single point with band energies (12 atoms, 147 k-points, bands at 4 k-points): 11 s on 4 vCPUs (Intel Xeon 6975P-C).", "Our DFT code, r²SCAN DFPT Γ-point phonons, permittivity and Born charges with their ground state (12 atoms, 75 k-points, 144-point k-mesh for the field's response in a reduced basis, 672-point k-mesh for the sum of the electric susceptibility): 11 min on 4 vCPUs (Intel Xeon 6975P-C).", "pydefect, finite-size charge corrections, 22 runs: 1 to 3 s each on 4 vCPUs (AMD EPYC), summing to 54 s.", "Its runs, timed or not, include those on the perfect crystal, and the semilocal search for the defect's structures."]}}